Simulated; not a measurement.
{"material": "amorphous Zr₀.₆Al₀.₄O₁.₈ on monolayer MoS₂", "family": "amorphous insulators on monolayer channels", "design": {"channel": "MoS2", "host": "Zr", "guest": "Al", "share": 0.4, "nitrogen": 0}, "what": "one cell of amorphous Zr₀.₆Al₀.₄O₁.₈", "formula": "Al16Zr24O72", "method": "Quenched from the melt with the learned potential PET-MAD, which also gave the vibrations, and relaxed with its cell in r²SCAN (our DFT code). The gap with vibrations is from one snapshot, so its difference from the gap at rest is noisy. A gap is at Γ. It passes over one filled level for every 20 anions, and up to as many empty ones that are spread over fewer than ten atoms. The optical permittivity is from r²SCAN in VASP.", "check_against_measurements": {"summary": "This method failed its check, against 20 barriers for holes by photoemission on MoS₂ and WS₂ of one or more layers. A change of insulator was 1.31 eV off (root mean square), where 0.5 was allowed and predicting no change gives 1.28. The values were 1.0 eV off, and the worst, one each of TiO₂ and ZnO, 2.5 eV. Three changes of channel on silica were 0.95 eV off, against 0.57. Six conduction edges by internal photoemission were from 0.4 eV too low to 1.4 eV too high. These figures are from before hydrogen was tethered to the anions in the melt. The channel's gap, which the barrier for electrons subtracts, is unchecked, as are the density, the permittivity and the bonds.", "properties": {}}, "caveats": ["By our own rule, a cell is partly crystallised if its cations' strongest Bragg peak is over half a perfect crystal's. Glassy ones have 0.15 to 0.4 of it, and some lie between.", "The hybrid's gaps of these glasses can miss those of real films by about 2 eV either way. Silica's is 9.9 eV against a measured 8.9 (Afanas'ev and Stesmans, 2000)."], "quench_ps": 13.8, "partly_crystallised": false, "density_g_cm3": 4.543, "optical_permittivity_zz": 3.843, "gap_ev": {"r2scan": 4.315, "hse06": 5.435, "dielectric_dependent_pbe0": 6.303, "dielectric_dependent_pbe0_with_vibrations": 5.794}, "cations": {"Al": {"anions_around": 4.562, "median_bond_angstrom": 1.798}, "Zr": {"anions_around": 6.583, "median_bond_angstrom": 2.14}}, "largest_force_left_ev_angstrom": 0.028, "structure_from_learned_potential": {"lattice_angstrom": [[11.147, 0.0, 0.0], [0.0, 11.147, 0.0], [0.0, 0.0, 11.147]], "sites_fractional": [["O", 0.9752, 0.3841, 0.316], ["Al", 0.7271, 0.5913, 0.3719], ["Al", 0.6693, 0.2689, 0.1169], ["Al", 0.5277, 0.7682, 0.3746], ["Zr", 0.6841, 0.2265, 0.7887], ["O", 0.19, 0.6631, 0.645], ["O", 0.3541, 0.3396, 0.1313], ["O", 0.4207, 0.0454, 0.5561], ["Zr", 0.7719, 0.1018, 0.4705], ["O", 0.218, 0.2775, 0.3469], ["O", 0.9236, 0.5222, 0.6344], ["Zr", 0.7285, 0.8331, 0.0411], ["Al", 0.0919, 0.6647, 0.5], ["O", 0.1617, 0.0791, 0.5683], ["O", 0.6014, 0.5067, 0.3241], ["O", 0.5069, 0.2229, 0.7477], ["O", 0.5991, 0.3879, 0.5924], ["O", 0.4105, 0.0893, 0.2751], ["O", 0.7434, 0.3192, 0.248], ["Al", 0.8548, 0.4301, 0.225], ["Zr", 0.0865, 0.9771, 0.4539], ["Zr", 0.0184, 0.4976, 0.9686], ["Al", 0.9652, 0.2731, 0.7667], ["Al", 0.3954, 0.0043, 0.411], ["O", 0.9332, 0.6944, 0.4469], ["O", 0.2978, 0.3107, 0.6104], ["Zr", 0.4429, 0.3889, 0.7049], ["O", 0.5823, 0.9137, 0.1288], ["O", 0.9051, 0.1461, 0.8336], ["Al", 0.3442, 0.5578, 0.9097], ["O", 0.0496, 0.3656, 0.8595], ["Zr", 0.2356, 0.9605, 0.1802], ["O", 0.3461, 0.3943, 0.872], ["O", 0.7704, 0.4814, 0.4768], ["O", 0.3648, 0.934, 0.0461], ["O", 0.8616, 0.448, 0.0688], ["Zr", 0.8113, 0.8012, 0.5555], ["O", 0.146, 0.6927, 0.3528], ["Zr", 0.5328, 0.0145, 0.6829], ["O", 0.103, 0.359, 0.0871], ["Zr", 0.2507, 0.2947, 0.9825], ["O", 0.82, 0.2659, 0.4728], ["Zr", 0.745, 0.488, 0.6723], ["Zr", 0.51, 0.0363, 0.9856], ["O", 0.1893, 0.1678, 0.8115], ["O", 0.8242, 0.3272, 0.7141], ["O", 0.673, 0.7274, 0.4291], ["O", 0.6878, 0.8956, 0.6546], ["Zr", 0.7028, 0.501, 0.9798], ["Zr", 0.9805, 0.7151, 0.2594], ["O", 0.1183, 0.4959, 0.4856], ["O", 0.5278, 0.9241, 0.3672], ["O", 0.1001, 0.8283, 0.5496], ["O", 0.9928, 0.1103, 0.3402], ["O", 0.3594, 0.1498, 0.9785], ["Zr", 0.1567, 0.7467, 0.9821], ["O", 0.3144, 0.5325, 0.3048], ["O", 0.6593, 0.658, 0.0505], ["O", 0.4327, 0.572, 0.0429], ["O", 0.4482, 0.3352, 0.3432], ["O", 0.4753, 0.697, 0.2406], ["O", 0.8172, 0.9963, 0.037], ["O", 0.4269, 0.5712, 0.7704], ["O", 0.1938, 0.5506, 0.9622], ["O", 0.6121, 0.1593, 0.3929], ["O", 0.0367, 0.6551, 0.101], ["O", 0.0514, 0.8976, 0.2613], ["Al", 0.877, 0.6893, 0.8059], ["Zr", 0.9036, 0.0006, 0.207], ["Zr", 0.4528, 0.7593, 0.0596], ["O", 0.3869, 0.7354, 0.4468], ["O", 0.6855, 0.1233, 0.6298], ["O", 0.8457, 0.8182, 0.1845], ["O", 0.2092, 0.1428, 0.1625], ["O", 0.9505, 0.1596, 0.1124], ["O", 0.7448, 0.2473, 0.9783], ["Al", 0.3451, 0.2338, 0.2523], ["Zr", 0.3739, 0.6791, 0.6311], ["Zr", 0.2476, 0.0116, 0.8827], ["Zr", 0.9555, 0.3996, 0.5126], ["O", 0.7182, 0.6685, 0.695], ["O", 0.8362, 0.583, 0.2612], ["O", 0.5641, 0.8352, 0.921], ["O", 0.253, 0.9484, 0.3674], ["O", 0.0303, 0.6838, 0.8612], ["O", 0.3979, 0.5122, 0.5548], ["O", 0.5855, 0.1396, 0.1299], ["O", 0.7501, 0.0234, 0.2938], ["O", 0.594, 0.4027, 0.0882], ["O", 0.8871, 0.9531, 0.4945], ["Al", 0.1858, 0.2062, 0.6538], ["Al", 0.5864, 0.0421, 0.2632], ["Al", 0.6365, 0.7917, 0.773], ["Zr", 0.6322, 0.3408, 0.4149], ["O", 0.3272, 0.7274, 0.9232], ["O", 0.167, 0.8695, 0.807], ["O", 0.4919, 0.8028, 0.6879], ["O", 0.778, 0.7921, 0.8729], ["O", 0.9323, 0.7758, 0.686], ["O", 0.0432, 0.2783, 0.6269], ["Al", 0.8629, 0.1368, 0.9807], ["Al", 0.2996, 0.6917, 0.3069], ["O", 0.6343, 0.0616, 0.8578], ["O", 0.4088, 0.994, 0.8165], ["Al", 0.0919, 0.7788, 0.7065], ["Zr", 0.4618, 0.4846, 0.2025], ["Zr", 0.0688, 0.2484, 0.2301], ["Zr", 0.2806, 0.4192, 0.4487], ["O", 0.6324, 0.4245, 0.8217], ["O", 0.2716, 0.7673, 0.1631], ["O", 0.1343, 0.9308, 0.0288], ["O", 0.8436, 0.5441, 0.8624]]}, "structure_after_r2scan": {"lattice_angstrom": [[10.935, -0.038, -0.158], [-0.038, 11.422, -0.122], [-0.158, -0.122, 11.045]], "sites_fractional": [["O", 0.9743, 0.3831, 0.3175], ["Al", 0.7245, 0.5894, 0.3739], ["Al", 0.6712, 0.2687, 0.1094], ["Al", 0.5287, 0.7752, 0.3763], ["Zr", 0.677, 0.2239, 0.7844], ["O", 0.1909, 0.6641, 0.6408], ["O", 0.3524, 0.3337, 0.1292], ["O", 0.4268, 0.0478, 0.56], ["Zr", 0.7751, 0.1074, 0.4704], ["O", 0.2195, 0.279, 0.3484], ["O", 0.9272, 0.5197, 0.6434], ["Zr", 0.7286, 0.8355, 0.0387], ["Al", 0.0956, 0.6664, 0.4946], ["O", 0.1646, 0.0832, 0.5698], ["O", 0.5975, 0.504, 0.3217], ["O", 0.5001, 0.2372, 0.7648], ["O", 0.6024, 0.3754, 0.5958], ["O", 0.4128, 0.0876, 0.2736], ["O", 0.7419, 0.3197, 0.2471], ["Al", 0.8522, 0.4311, 0.2261], ["Zr", 0.0902, 0.9755, 0.4558], ["Zr", 0.0164, 0.4972, 0.9744], ["Al", 0.9719, 0.2714, 0.7714], ["Al", 0.4024, 0.0091, 0.4123], ["O", 0.934, 0.6926, 0.4458], ["O", 0.2992, 0.3179, 0.607], ["Zr", 0.4453, 0.3963, 0.7098], ["O", 0.5801, 0.9213, 0.1258], ["O", 0.9246, 0.1424, 0.836], ["Al", 0.3381, 0.5583, 0.912], ["O", 0.0619, 0.366, 0.8646], ["Zr", 0.2344, 0.9604, 0.1803], ["O", 0.3386, 0.3994, 0.8733], ["O", 0.7704, 0.4809, 0.4772], ["O", 0.3588, 0.9325, 0.0384], ["O", 0.8573, 0.445, 0.0693], ["Zr", 0.8159, 0.8065, 0.5498], ["O", 0.1472, 0.6928, 0.3473], ["Zr", 0.5364, 0.9953, 0.6859], ["O", 0.1019, 0.3558, 0.091], ["Zr", 0.2396, 0.2956, 0.9714], ["O", 0.8228, 0.2693, 0.4807], ["Zr", 0.7465, 0.481, 0.6768], ["Zr", 0.5034, 0.0384, 0.9839], ["O", 0.1894, 0.1744, 0.8082], ["O", 0.8248, 0.326, 0.7303], ["O", 0.6741, 0.7257, 0.4295], ["O", 0.6958, 0.8865, 0.6613], ["Zr", 0.6969, 0.5117, 0.9819], ["Zr", 0.975, 0.7176, 0.2566], ["O", 0.122, 0.5003, 0.4822], ["O", 0.5347, 0.9279, 0.3703], ["O", 0.1017, 0.8301, 0.5513], ["O", 0.9941, 0.1095, 0.3443], ["O", 0.3484, 0.1467, 0.9814], ["Zr", 0.1537, 0.7499, 0.9813], ["O", 0.3166, 0.5345, 0.3001], ["O", 0.6557, 0.666, 0.0556], ["O", 0.4373, 0.5728, 0.0423], ["O", 0.4475, 0.3331, 0.3419], ["O", 0.4732, 0.7076, 0.2402], ["O", 0.8217, 0.9914, 0.0309], ["O", 0.4209, 0.5731, 0.7737], ["O", 0.192, 0.5543, 0.9776], ["O", 0.6134, 0.1621, 0.3912], ["O", 0.0226, 0.6612, 0.094], ["O", 0.0521, 0.8972, 0.2648], ["Al", 0.8779, 0.6795, 0.7993], ["Zr", 0.9062, 0.0017, 0.2072], ["Zr", 0.4534, 0.7609, 0.0581], ["O", 0.3886, 0.736, 0.4474], ["O", 0.684, 0.1146, 0.6304], ["O", 0.8384, 0.8235, 0.1925], ["O", 0.2059, 0.1382, 0.1707], ["O", 0.947, 0.1573, 0.1144], ["O", 0.7451, 0.2358, 0.9725], ["Al", 0.3425, 0.2287, 0.2491], ["Zr", 0.3762, 0.6759, 0.6296], ["Zr", 0.2392, 0.0156, 0.8805], ["Zr", 0.9608, 0.4044, 0.5144], ["O", 0.7173, 0.6576, 0.6985], ["O", 0.8328, 0.5812, 0.261], ["O", 0.5661, 0.8333, 0.9166], ["O", 0.2578, 0.9498, 0.3696], ["O", 0.0366, 0.6779, 0.8515], ["O", 0.4074, 0.5143, 0.5531], ["O", 0.5834, 0.1436, 0.1267], ["O", 0.7518, 0.0298, 0.291], ["O", 0.597, 0.401, 0.0803], ["O", 0.8863, 0.9552, 0.492], ["Al", 0.1902, 0.2125, 0.65], ["Al", 0.5869, 0.0448, 0.2585], ["Al", 0.6428, 0.7826, 0.7739], ["Zr", 0.6326, 0.3403, 0.4132], ["O", 0.3245, 0.7228, 0.922], ["O", 0.164, 0.8668, 0.8125], ["O", 0.4947, 0.8008, 0.6865], ["O", 0.7851, 0.7819, 0.8762], ["O", 0.9309, 0.7717, 0.6847], ["O", 0.0448, 0.2832, 0.6283], ["Al", 0.8648, 0.1293, 0.9758], ["Al", 0.3033, 0.6914, 0.3012], ["O", 0.6269, 0.0603, 0.8524], ["O", 0.3999, 0.9939, 0.8118], ["Al", 0.0926, 0.7753, 0.7068], ["Zr", 0.4576, 0.4758, 0.1945], ["Zr", 0.0657, 0.2477, 0.2321], ["Zr", 0.2858, 0.4222, 0.4433], ["O", 0.6272, 0.4366, 0.8219], ["O", 0.2686, 0.7701, 0.1596], ["O", 0.1236, 0.9319, 0.0315], ["O", 0.846, 0.5431, 0.869]]}, "run_times": ["r²SCAN and HSE06 on the channel in our DFT code, 2 runs (3 to 12 atoms): 8 to 30 s each on 16 vCPUs (AMD EPYC, Intel Xeon).", "melt, quench and vibrations of the glass with PET-MAD, 6 runs (112 atoms): 2,454 to 3,212 s each on 4 vCPUs (AMD EPYC).", "r²SCAN relaxation of the glass in our DFT code, 6 runs (112 atoms): 98 to 473 s each on 16 vCPUs (AMD EPYC, Intel Xeon).", "levels of the glass in our DFT code, once with HSE06 and twice with dielectric-dependent PBE0, 6 runs (112 atoms): 279 to 484 s each on 16 vCPUs (AMD EPYC, Intel Xeon).", "melt and quench of the film with PET-MAD, 16 runs (124 atoms): 737 to 2,290 s each on 4 vCPUs (AMD EPYC, Intel Xeon).", "relaxation of the sheet on the film with PET-MAD and D3, 16 runs (160 atoms): 459 to 663 s each on 4 vCPUs (AMD EPYC).", "r²SCAN+rVV10 relaxation of the stack in our DFT code, 16 runs (160 atoms): 52 to 189 s each on 16 vCPUs (AMD EPYC, Intel Xeon)."]}